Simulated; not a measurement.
{"formula": "SmCoC2", "space_group": "Amm2", "property": "optical response and colour of a metal", "method": {"name": "r²SCAN", "program": "our DFT code", "known_error": "In our tests on 21 metals, its reflectance near 633 nm missed the measured one by 4 percentage points in the median, but by 19 to 28 in copper, TiN and AuAl₂, and in an earlier test by 38 in VN."}, "notes": ["The spectrum is that of independent particles, without local fields or spin–orbit coupling. The free electrons' damping isn't calculated, but taken as 0.1 eV. The transitions between bands are smeared by 0.1 eV, and their lifetimes, which would smooth peaks and dips, are left out.", "A reflectance is a flat surface's at normal incidence, and the colour is that of its mirror reflection in daylight. They and ε are means over polarisations. The film is free-standing and has that mean ε, and the sunlight is AM1.5G. The sphere is far smaller than the wavelength, and a value for a range is a mean over photon energy. The dip is the lowest clear local minimum from 390 to 750 nm, and its place is only rough.", "The 4f electrons of Sm are held in the core, so every transition from or to them is missing.", "The lowest plasmon is taken as the first energy at which ε₁ rises through zero with an ε₂ under 2, or under 5 if that zero is sharp. The strongest peak of energy loss can lie far higher. Over 8 eV ε₁ often grazes zero, so the plasmon can be many eV wide, and another zero could have counted. Its energy hasn't been tested against measurement.", "The remaining notes are on the crystal's structure and ground state.", "A real form can lie above another if it is made at high pressure or temperature. DFT can also misrank two forms, as r²SCAN puts rutile above anatase, and hcp Co above bcc.", "Sm is calculated as trivalent, with its 4f electrons held in the core, so their moment and levels are left out. Its PAW file is pslibrary's, regenerated with an added f projector that was set by agreement with VASP.", "r²SCAN puts the magnetic metals Cr, Fe and Co too low in energy beside many of their compounds, so one that has been made can seem unstable, most of all where that element is among its competing phases."], "structure": {"cell": {"a": 3.715, "b": 4.489, "c": 6.015}, "sites": [["Sm", "2a", 0, 0, 0], ["Co", "2b", 0.5, 0, 0.386], ["C", "4e", 0.5, 0.1531, 0.6932]], "relaxed_in": "r²SCAN", "starting_structure": "a calculated one from the Materials Project"}, "values": {"unscreened_plasma_energy_of_free_electrons_eV": 2.14, "least_unscreened_plasma_energy_over_polarisations_eV": 2.04, "polarisation_of_plasmon_and_onset": "none, as they are those of the mean ε", "lowest_plasmon_eV": 14.41, "interband_onset_eV": null, "reflectance_percent": {"450 nm": 40, "550 nm": 35, "633 nm": 33, "650 nm": 34}, "permittivity_at_633_nm": {"ε1": 5.5, "ε2": 10}, "dip_in_reflectance": {"wavelength_nm": 610, "reflectance_percent": 33}, "interband_ε2": {"0.5 eV": 5.9, "0.75 eV": 14, "1 eV": 24, "1.25 eV": 20, "1.5 eV": 16, "2 eV": 10, "3 eV": 11, "5 eV": 7.1}, "colour_CIELAB": {"L*": 66, "a*": -2, "b*": -6, "C*": 6}, "sunlight_absorbed_by_an_opaque_piece_percent": 56, "daylight_through_a_10_nm_film_percent": 38, "width_of_hyperbolic_range_eV": 0.0, "absorption_of_a_small_sphere_in_water_um2_per_um3": {"400 to 700 nm": 13, "700 to 1350 nm": 7.6}, "mean_interband_ε2_from_800_to_2500_nm": 17}, "ground_state": {"method": "r²SCAN", "program": "our DFT code", "energy_above_hull_meV_per_atom": 16, "magnetic_order_without_4f_moments": "none"}, "notes_on_the_results": {"notes": ["The free electrons' plasma energy is 2.14 eV (2.2 along a, 2.0 along b and 2.1 along c). The mean ε₁ first rises through zero at 0.47 eV, but with an ε₂ of 11 that is too damped to count as a plasmon. The lowest zero that is sharp, or has little loss, is the plasmon at 14.41 eV.", "Up to 8 eV, the mean ε₂ of the transitions between bands has local peaks of 24 at 1.0 eV and 13 at 2.6 eV. It is already over 1 at 0.3 eV, the lowest energy that is looked at, so no onset is given. A clear window, in which it stays under 1 just above the plasmon, is looked for only where the plasmon lies under 5 eV.", "At 633 nm, by axis, ε is 3.4 + 3.4i along a, 9.6 + 19i along b and 3.5 + 8.8i along c. Depending on the polarisation, it reflects 18% along a, 48% along b and 35% along c, a contrast of 30 points.", "Between 0.5 and 5 eV, a small sphere of it in water absorbs with its most prominent peak at 1.72 eV, where its cross-section for each volume is 14 μm² per μm³ and ε is 0.04 + 4.6i for the polarisation that absorbs most. By 5 eV that cross-section has risen further, to 41. The sphere's plasmon needs ε₁ near −3.5 and a small ε₂.", "From 7.13 eV to 8 eV, the highest that is looked at, ε₁ is negative for one polarisation and positive for another, and that is the widest of several such stretches. But to count as hyperbolic it has to be larger in size than ε₂ in both, and no such range is 0.05 eV wide. Within that stretch it comes nearest at 7.99 eV, where ε is 1.3 + 5.9i along a, −0.72 + 6.2i along b and −1.1 + 5.0i along c.", "The remaining notes are on the crystal's structure and ground state.", "The crystal lies 16 meV per atom above another structure of this formula, one from the Materials Project in space group Cc."]}, "run_times": {"this_property": ["Our DFT code, r²SCAN single point with independent-particle optics (4 atoms, 1,152 k-points, 27 empty bands): 8.9 min on 4 vCPUs (AMD EPYC)."]}}